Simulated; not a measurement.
{"formula": "La4Pt2Au", "space_group": "I4_1/amd", "property": "Bader charges", "method": {"name": "r²SCAN, with Bader's analysis of the density", "program": "our DFT code", "known_error": "In our tests on over 100 crystals, our DFT code's and VASP's mean charges of an element differed by 0.01 e in the median, and by about 0.3 e at most, in perchlorates, where our DFT code's match a calculation with all the electrons."}, "notes": ["A Bader charge is not an oxidation state: in a salt it's usually smaller, and in an alloy it also counts how the atoms share the space.", "Our own script averages the atoms' charges, and gives any maximum of the density on a bond between two like atoms of a non-metal or metalloid to those atoms.", "Electrons between the atoms, as in an electride, count as an atom's unless the density has a maximum there.", "The values leave out spin–orbit coupling."], "structure": {"origin_choice": 2, "cell": {"a": 9.512, "c": 9.522}, "sites": [["La", "16h", 0, 0.0606, 0.7043], ["Pt", "8c", 0, 0, 0], ["Au", "4b", 0, 0.25, 0.375]], "relaxed_in": "r²SCAN", "starting_structure": "a calculated one from the Alexandria database"}, "values": {"mean_charges_e": {"La": 1.4, "Pt": -1.83, "Au": -1.93}, "mean_basin_volumes_Å3": {"La": 26.0, "Pt": 35.2, "Au": 41.1}}, "ground_state": {"method": "r²SCAN", "program": "our DFT code", "energy_above_hull_meV_per_atom": 80, "magnetic_order": "none"}, "run_times": {"this_property": ["Our DFT code, r²SCAN single point with Bader charges (14 atoms, 6×6×6 k-mesh): 63 s on 4 vCPUs (Intel Xeon)."]}}